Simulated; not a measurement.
{"formula": "MnGaF5·2H2O", "space_group": "Imma", "property": "refractive index and optical absorption", "method": {"name": "r²SCAN+U by independent particles, moved to HSE06's gap, without excitons, local fields, phonons or spin–orbit coupling", "program": "dft", "known_error": "We have no test on magnets, and in our tests on 54 other crystals with direct gaps over 1.2 eV, it missed the refractive index measured below the gap by 3% on average."}, "notes": ["In a magnet one shift for all transitions is crude, and those within an ion's own shell, which colour many such crystals, are missing.", "The onsets share the error of HSE06's gap. We have no test on such salts of divalent manganese, and in our tests on ten ionic halides without moments, to which it gave 4 to 6 eV, HSE06 was 1.1 to 2.6 eV narrower than the measured band gap.", "The remaining notes are on the crystal's structure and ground state.", "In our tests on five chlorides and bromides, the gap in r²SCAN with a U was up to 1.5 eV too narrow. We have tested no fluoride, whose gap may be several eV too narrow.", "r²SCAN+U can choose the wrong magnetic order, or give one to a crystal that really has none."], "values": {"refractive_index_at_long_wavelengths": 1.45, "electronic_permittivity": 2.09, "refractive_index_at_589_nm": 1.46, "refractive_index_at_589_nm_by_polarisation": {"along a": 1.47, "along b": 1.44, "along c": 1.45}, "birefringence_at_long_wavelengths": 0.031, "birefringence_at_589_nm": 0.031, "abbe_number": 82, "onset_of_direct_absorption_at_1_per_μm_eV": 5.89, "onset_above_band_gap_eV": 0.88, "onset_of_direct_absorption_at_10_per_μm_eV": 8.67, "direct_absorption_at_589_nm_per_μm": 0, "efficiency_of_an_ideal_solar_cell_0.5_μm_thick_by_direct_absorption_percent": 0.0}, "structure": {"cell": {"a": 7.515, "b": 10.771, "c": 6.6}, "sites": [["Mn", "4a", 0, 0, 0], ["Ga", "4c", 0.25, 0.25, 0.25], ["O", "8h", 0, 0.072, 0.6971], ["H", "16j", 0.1031, 0.0928, 0.6149], ["F", "4e", 0, 0.25, 0.3152], ["F", "16j", 0.2145, 0.1263, 0.0535]], "relaxed_in": "r²SCAN+U (U = 1.7 eV on Mn)", "starting_structure": "a calculated one from the Materials Project"}, "ground_state": {"method": "r²SCAN+U", "program": "dft", "energy_above_hull_meV_per_atom": 0, "magnetic_order": "antiferromagnetic"}, "notes_on_the_results": {"notes": ["Every transition is moved up by 1.15 eV, which makes the least direct gap 5.02 eV, as in HSE06. That is also its band gap, to within 0.02 eV.", "The transition across r²SCAN+U's least direct gap, at Γ, is forbidden or nearly so: its Kane energy 2|p|²/m is under 0.01 eV. No transition at that point up to 3.0 eV higher has a mean Kane energy of 1 eV.", "Direct absorption that is under 1 per μm, but can still matter in a thick piece, begins at the least direct gap of 5.02 eV.", "Some polarisation reaches 1 per μm at 5.78 eV, and at 6.22 eV all of them do, a spread of 0.44 eV. By axis, it is first reached at 5.82 eV along a, 5.78 eV along b and 6.22 eV along c."]}, "run_times": {"this_property": ["HSE06 single point with band energies (26 atoms, 3×3×3 k-mesh, bands at 5 k-points, spin-polarised): 52 s on 16 vCPUs (AMD EPYC).", "r²SCAN+U single point with independent-particle optics, 2 runs (26 atoms, 144 k-points, spin-polarised): 32 s (1 k-point for the optics, 51 empty bands) and 11 min (75 empty bands) on 16 vCPUs (AMD EPYC).", "Together these used 3.3 vCPU-hours."]}}